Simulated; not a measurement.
{"formula": "LaPdAg", "space_group": "Pnma", "property": "relaxed structure and formation energy", "method": {"name": "r²SCAN", "program": "dft", "known_error": "On alloys and other crystals with few anions or none in our tests, it missed measured formation enthalpies by 0.05 eV per atom and volumes by 1.5% on average. Its competing phases and elements may have used any of our builds. Put on one zero, their energies agreed within 0.13 meV per atom in nine of ten, but about one magnetic run in fifty ended in another state."}, "notes": ["A learned potential took the relaxation's first steps, and DFT finished it. No distortion of lower symmetry was looked for, except any that an order of spins or orbitals brings, so the crystal may be unstable against one.", "The hull is built from a list of measured and predicted phases of these elements, in the same method. Most of those were relaxed by a learned potential and then loosely by DFT, which in a few left the potential's cell as it was.", "In our tests the cohesive energies of 22 transition metals missed by 0.4 eV per atom on average, and a compound carries its elements' errors in proportion.", "The states at the Fermi level are averaged over about 0.1 eV.", "The formation energy is relative to double hcp La, fcc Pd (ferromagnetic in r²SCAN, unlike the real metal; the moments lower that metal by about 10 meV per Pd atom) and fcc Ag."], "caution": "Some of these results are doubtful; see the notes after them.", "values": {"formation_energy_eV_per_atom": -0.636, "energy_above_hull_meV_per_atom": 0, "cohesive_energy_eV_per_atom": 4.27, "band_gap_eV": 0.0, "states_at_fermi_level_per_eV_per_atom": 0.48, "unenhanced_sommerfeld_coefficient_mJ_per_K2_per_mol_of_atoms": 1.13, "density_g_per_cm3": 8.62, "volume_Å3_per_atom": 22.69, "magnetic_order": "none", "dimensions_of_bonding": 3, "is_polar": false, "nearest_neighbours_Å": {"Pd–Ag": 2.86, "La–Pd": 3.05}, "neighbours": {"La": "5 Pd (1 at 3.05, 2 at 3.06 and 2 at 3.07 Å), 5 Ag (1 at 3.28, 2 at 3.31 and 2 at 3.36 Å) and 4 La (2 at 3.85 and 2 at 4.03 Å) [1 more Ag at 3.90 Å]", "Pd": "4 Ag (2 at 2.86, 1 at 2.88 and 1 at 2.93 Å) and 5 La (1 at 3.05, 2 at 3.06 and 2 at 3.07 Å)", "Ag": "4 Pd (2 at 2.86, 1 at 2.88 and 1 at 2.93 Å), 2 Ag at 2.97 Å and 5 La (1 at 3.28, 2 at 3.31 and 2 at 3.36 Å)"}, "lowest_mixture_of_other_formulas": [{"formula": "La2Pd2Ag", "space_group": "P4/mbm", "share_of_atoms": 0.398, "formation_energy_eV_per_atom": -0.709, "structure_is_from": "OQMD"}, {"formula": "La14Ag51", "space_group": "P-6", "share_of_atoms": 0.323, "formation_energy_eV_per_atom": -0.253, "structure_is_from": "the Materials Project"}, {"formula": "La3Pd5", "space_group": "Fdd2", "share_of_atoms": 0.279, "formation_energy_eV_per_atom": -0.879, "structure_is_by_analogy": true}], "energy_above_that_mixture_meV_per_atom": -27}, "structure": {"cell": {"a": 7.402, "b": 4.199, "c": 8.76}, "sites": [["La", "4c", 0.0585, 0.25, 0.1902], ["Pd", "4c", 0.2343, 0.25, 0.8752], ["Ag", "4c", 0.1229, 0.25, 0.5603]], "relaxed_in": "r²SCAN", "before_relaxation": {"source": "a guess, made by putting other elements into another crystal's structure, and relaxing or resizing it with learned potentials", "space_group": "Pnma", "cell": {"a": 7.355, "b": 4.212, "c": 8.736}, "sites": [["La", "4c", 0.0557, 0.25, 0.1879], ["Pd", "4c", 0.2383, 0.25, 0.873], ["Ag", "4c", 0.124, 0.25, 0.5585]]}}, "notes_on_the_results": {"notes": ["Learned potentials relaxed some other structures of this formula and put them higher, and DFT didn't calculate them, so one may still be lower. The nearest is in space group P-62m, and is estimated to lie about 15 meV per atom higher.", "The relaxed crystal is itself among the listed phases, one built by analogy with a form of PrPdGa.", "No lower state came from starting with parallel or opposed spins."]}, "run_times": {"relaxation_and_ground_state": ["The learned potential PET-MAD, first guess at the structure, which DFT may not use (12 atoms): 11 s on 4 vCPUs (Intel Xeon).", "r²SCAN single point, 9 runs (12 atoms): from 12 s (112 k-points, light settings) to 39 s (112 k-points, spin-polarised, light settings) on 4 vCPUs, summing to 3.6 min.", "r²SCAN single point, 3 runs (spin-polarised, light settings): from 6 s (12 atoms, 112 k-points) to 31 s (24 atoms, 72 k-points) on 16 vCPUs (AMD EPYC), summing to 66 s.", "r²SCAN relaxation, 2 runs (12 atoms): 15 s (144 k-points, 5 steps) and 19 s (320 k-points, 4 steps) on 16 vCPUs (AMD EPYC).", "r²SCAN single point with band energies (12 atoms, 168 k-points, bands at 170 k-points): 18 s on 16 vCPUs (AMD EPYC).", "Together these used 47 vCPU-minutes."]}}